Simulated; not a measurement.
{"formula": "Sr7Sb3N2", "space_group": "I4/mmm", "property": "plasma frequency and Fermi velocity", "method": {"name": "r²SCAN+rVV10", "program": "The DFT code and BoltzTraP2 26.3.1", "known_error": "In our tests on 28 metals, its plasma frequencies missed the measured ones by 13% in the median and were mostly too high, most of all in the magnets Fe and FeSn, at 1.7 and 2.6 times the measured."}, "notes": ["BoltzTraP2 interpolated the bands from 157 irreducible k-points. The sums over the Fermi surface are at 300 K, without spin–orbit coupling. The plasma frequency is Drude's, unscreened. All electrons are taken to have one mean free path λ, which isn't calculated. Correlations that make electrons heavier are left out."], "values": {"plasma_frequency_eV": 1.74, "rms_fermi_velocity_1e5_m_per_s": 3.07, "resistivity_times_mean_free_path_1e-16_ohm_m2": 51.7, "lowest_plasma_frequency_eV": 0.83, "highest_plasma_frequency_eV": 2.05, "resistivity_times_mean_free_path_along_best_axis_1e-16_ohm_m2": 37.3, "resistivity_times_mean_free_path_along_worst_axis_1e-16_ohm_m2": 224}, "structure": {"cell": {"a": 5.096, "c": 27.284}, "sites": [["Sr", "2a", 0, 0, 0], ["Sr", "4e", 0, 0, 0.197], ["Sr", "8g", 0, 0.5, 0.0965], ["Sb", "2b", 0, 0, 0.5], ["Sb", "4e", 0, 0, 0.32], ["N", "4e", 0, 0, 0.0959]], "relaxed_in": "r²SCAN+rVV10", "starting_structure": "a calculated one from the Alexandria database"}, "ground_state": {"method": "r²SCAN+rVV10", "program": "dft", "energy_above_hull_meV_per_atom": 27, "magnetic_order": "none"}, "notes_on_the_results": {"notes": ["The plasma frequency is 2.05 eV in the ab plane and 0.83 along c, with a root mean square of 1.74. On their own k-mesh, these sums have 0.36 states per eV and atom at the Fermi level.", "The resistivity times λ is 37.3 × 10⁻¹⁶ Ω m² in the ab plane and 224 along c, with a harmonic mean of 51.7."]}, "run_times": {"this_property": ["r²SCAN+rVV10 single point with band energies, 5 runs (12 atoms, 128 k-points): from 10 s (bands at 30 k-points) to 29 s (bands at 320 k-points) on 16 vCPUs (AMD EPYC), summing to 91 s.", "BoltzTraP2, band interpolation and Boltzmann transport, 3 runs (12 atoms, 9 bands): from 3 s (30 irreducible k-points) to 4 s (157 irreducible k-points) on 4 vCPUs (AMD EPYC), summing to 11 s.", "Together these used 25 vCPU-minutes."]}}